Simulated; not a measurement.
{"formula": "Hf2VIr3", "space_group": "R-3m", "property": "orbital make-up of the electronic states", "method": {"name": "r²SCAN, with Löwdin's projections of the states", "program": "our DFT code", "known_error": "In our tests on 61 crystals, our DFT code and VASP agreed within 0.05 eV on a centre and 1 point on a share nine times in ten, but another choice of orbitals often changes a share by 10 to 60% of itself, and typically moves a centre by 0.1 eV, or by 0.3 for an early metal's d and 0.7 for a metal's p."}, "notes": ["Our DFT code projects the states on free atoms' orbitals, made orthogonal by Löwdin's method, and our own script averages over energy, so counts and shares are approximate.", "A shell's centre is the mean energy of the middle 80% of its filled states, over all its element's atoms, and its marks are the means around their 10% and 90% points. Its count includes its share of the bonds, so a formally empty shell has one too.", "Energies are from the Fermi level, and states are counted down to −12 eV, or −17 for Hf 5d and V 3d. A shell may have gaps between its marks, so its centre is a mean and needn't be a level. Weight in a distant band can pull a mark far out, and the centre too.", "Densities of states are of both spins, and are converged to about 5%, except beside narrow peaks and in dips. Those at the Fermi level are averaged over about 0.1 eV, so beside a steep edge they take in its tail.", "The rest of the states lies in shells that aren't named, such as most elements' outer s, or in no orbital, as between the atoms. Most metals' empty p shells aren't projected on, so their neighbours' counts and shares take in part of that weight.", "These states are calculated without spin–orbit coupling, which would split Hf 5d and Ir 5d."], "structure": {"cell": {"a": 5.335, "c": 11.905}, "sites": [["Hf", "6c", 0, 0, 0.3715], ["V", "3a", 0, 0, 0], ["Ir", "9d", 0.5, 0, 0.5]], "relaxed_in": "r²SCAN", "starting_structure": "a calculated one, made by putting other elements into a structure from the Materials Project or the Crystallography Open Database and relaxing it with the learned potential PET-OMat"}, "values": {"filled_shells": {"Hf 5d": {"electrons_per_atom": 3.0, "centre_eV": -2.98, "lower_mark_eV": -5.8, "upper_mark_eV": -0.5}, "V 3d": {"electrons_per_atom": 3.9, "centre_eV": -2.58, "lower_mark_eV": -5.4, "upper_mark_eV": -0.4}, "Ir 5d": {"electrons_per_atom": 7.9, "centre_eV": -3.78, "lower_mark_eV": -5.9, "upper_mark_eV": -1.3}}, "states_at_the_fermi_level_per_eV_per_atom": 0.78, "mean_states_per_eV_per_atom_in_ranges_from_the_fermi_level": {"−1.5 to 0 eV": 0.67, "−0.3 to 0 eV": 0.67, "0 to 0.3 eV": 1.04, "0 to 1.5 eV": 0.98}, "shares_at_the_fermi_level_percent": {"Hf 5d": 38, "Ir 5d": 28, "V 3d": 21, "the rest": 13}, "states_at_the_fermi_level_per_eV_per_atom_of_its_element": {"Hf 5d": 0.89, "V 3d": 0.98, "Ir 5d": 0.43}}, "ground_state": {"method": "r²SCAN", "program": "our DFT code", "energy_above_hull_meV_per_atom": 37, "magnetic_order": "none"}, "notes_on_the_results": {"notes": ["Within 1.5 eV of the Fermi level the density of states, per eV and atom and averaged over about 0.1 eV, is highest (1.62) at +1.00 eV. Within 1.5 eV of the Fermi level it is lowest (0.53) at −0.85 eV."]}, "run_times": {"this_property": ["Our DFT code, r²SCAN single point with density of states (6 atoms, 8×8×8 k-mesh, 15×15×15 k-mesh for the density of states): 14 s on 16 vCPUs (AMD EPYC)."]}}